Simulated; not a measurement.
{"formula": "C8H24Cl2CuN4O8", "space_group": "P-1", "property": "electric field gradients and quadrupole couplings", "method": {"name": "r²SCAN+rVV10", "program": "dft", "known_error": "In our tests on 74 crystals, none a known magnet or with a U, 83 quadrupole couplings lay typically 10% from the measured ones, but small ones can be far off, and in four salts with nearly degenerate d orbitals Fe's Mössbauer splittings were mostly 1.6 to 3 times too large."}, "notes": ["The gradients are for atoms at rest. Vzz is the tensor's principal value of largest size. A coupling is the size of eQVzz/h, for the isotope's tabulated quadrupole moment Q (Stone, IAEA, INDC(NDS)-0833, 2021). A site's number counts its element's sites in the structure's order.", "The gradients are those of the magnetic state, whose order, uneven filling of the orbitals or slight distortion can give a site a gradient or an asymmetry that the structure's symmetry forbids. Where it makes a site's atoms differ, the largest is given. An NQR line leaves out the hyperfine field of that order, which would split it.", "Our tests had no ²H, and no ¹⁴N in a molecule. Where water or a CH₃, NH₃ or NH₄ group turns, a measured coupling is an average, and can be far smaller.", "The remaining notes are on the crystal's structure and ground state.", "Without a U, the gap in r²SCAN+rVV10 of a compound with moments on an open d shell can be several times too narrow.", "r²SCAN+rVV10 can choose the wrong magnetic order, or give one to a crystal that really has none."], "caution": "Some of these results are doubtful; see the notes after them.", "values": {"sites": {"N1": {"Vzz_1e21_V_per_m2": -6.9, "asymmetry": 0.03, "isotope": "14N", "quadrupole_coupling_size_MHz": 3.41, "highest_NQR_line_MHz": 2.59}, "N2": {"Vzz_1e21_V_per_m2": -5.37, "asymmetry": 0.5, "isotope": "14N", "quadrupole_coupling_size_MHz": 2.65, "highest_NQR_line_MHz": 2.32}, "H1": {"Vzz_1e21_V_per_m2": 2.56, "asymmetry": 0.05, "isotope": "2H", "quadrupole_coupling_size_MHz": 0.177, "highest_NQR_line_MHz": 0.135}, "H2": {"Vzz_1e21_V_per_m2": 2.7, "asymmetry": 0.06, "isotope": "2H", "quadrupole_coupling_size_MHz": 0.187, "highest_NQR_line_MHz": 0.143}, "H3": {"Vzz_1e21_V_per_m2": 2.75, "asymmetry": 0.06, "isotope": "2H", "quadrupole_coupling_size_MHz": 0.19, "highest_NQR_line_MHz": 0.145}, "H4": {"Vzz_1e21_V_per_m2": 2.73, "asymmetry": 0.05, "isotope": "2H", "quadrupole_coupling_size_MHz": 0.189, "highest_NQR_line_MHz": 0.144}, "H5": {"Vzz_1e21_V_per_m2": 2.8, "asymmetry": 0.07, "isotope": "2H", "quadrupole_coupling_size_MHz": 0.193, "highest_NQR_line_MHz": 0.148}, "H6": {"Vzz_1e21_V_per_m2": 3.31, "asymmetry": 0.1, "isotope": "2H", "quadrupole_coupling_size_MHz": 0.229, "highest_NQR_line_MHz": 0.177}, "H7": {"Vzz_1e21_V_per_m2": 2.69, "asymmetry": 0.05, "isotope": "2H", "quadrupole_coupling_size_MHz": 0.186, "highest_NQR_line_MHz": 0.141}, "H8": {"Vzz_1e21_V_per_m2": 2.63, "asymmetry": 0.07, "isotope": "2H", "quadrupole_coupling_size_MHz": 0.182, "highest_NQR_line_MHz": 0.14}, "H9": {"Vzz_1e21_V_per_m2": 3.29, "asymmetry": 0.08, "isotope": "2H", "quadrupole_coupling_size_MHz": 0.228, "highest_NQR_line_MHz": 0.175}, "H10": {"Vzz_1e21_V_per_m2": 2.62, "asymmetry": 0.06, "isotope": "2H", "quadrupole_coupling_size_MHz": 0.181, "highest_NQR_line_MHz": 0.139}, "H11": {"Vzz_1e21_V_per_m2": 2.72, "asymmetry": 0.06, "isotope": "2H", "quadrupole_coupling_size_MHz": 0.188, "highest_NQR_line_MHz": 0.144}, "H12": {"Vzz_1e21_V_per_m2": 2.75, "asymmetry": 0.07, "isotope": "2H", "quadrupole_coupling_size_MHz": 0.19, "highest_NQR_line_MHz": 0.146}, "Cu": {"Vzz_1e21_V_per_m2": 5.3, "asymmetry": 0.75, "Vzz_axis": "towards a neighbouring N", "isotope": "63Cu", "quadrupole_coupling_size_MHz": 28.2, "highest_NQR_line_MHz": 15.4}, "C1": {"Vzz_1e21_V_per_m2": 2.85, "asymmetry": 0.24}, "C2": {"Vzz_1e21_V_per_m2": 2.8, "asymmetry": 0.22}, "C3": {"Vzz_1e21_V_per_m2": 3.1, "asymmetry": 0.16}, "C4": {"Vzz_1e21_V_per_m2": 3.05, "asymmetry": 0.04}, "O1": {"Vzz_1e21_V_per_m2": 19.8, "asymmetry": 0.02, "isotope": "17O", "quadrupole_coupling_size_MHz": 12.2, "highest_NQR_line_MHz": 3.67}, "O2": {"Vzz_1e21_V_per_m2": 19.6, "asymmetry": 0.03, "isotope": "17O", "quadrupole_coupling_size_MHz": 12.1, "highest_NQR_line_MHz": 3.63}, "O3": {"Vzz_1e21_V_per_m2": 19.9, "asymmetry": 0.01, "isotope": "17O", "quadrupole_coupling_size_MHz": 12.3, "highest_NQR_line_MHz": 3.69}, "O4": {"Vzz_1e21_V_per_m2": 19.4, "asymmetry": 0.02, "isotope": "17O", "quadrupole_coupling_size_MHz": 12.0, "highest_NQR_line_MHz": 3.61}, "Cl": {"Vzz_1e21_V_per_m2": 0.52, "asymmetry": 1.0, "isotope": "35Cl", "quadrupole_coupling_size_MHz": 1.04, "highest_NQR_line_MHz": 0.597}}}, "structure": {"cell": {"a": 7.574, "b": 7.824, "c": 8.061, "alpha": 117.41, "beta": 95.97, "gamma": 104.49}, "sites": [["N", "2i", 0.1455, 0.2204, 0.2882], ["N", "2i", 0.2089, 0.0811, 0.8953], ["H", "2i", 0.0505, 0.3211, 0.5448], ["H", "2i", 0.0778, 0.672, 0.6487], ["H", "2i", 0.0893, 0.0606, 0.6404], ["H", "2i", 0.1648, 0.4768, 0.2561], ["H", "2i", 0.2004, -0.0084, 0.3349], ["H", "2i", 0.2555, 0.2337, 0.9424], ["H", "2i", 0.271, 0.9546, 0.6209], ["H", "2i", 0.3082, 0.532, 0.4774], ["H", "2i", 0.3205, 0.048, 0.9396], ["H", "2i", 0.3358, 0.2483, 0.5188], ["H", "2i", 0.3744, 0.4132, 0.2585], ["H", "2i", 0.3871, 0.1348, 0.2888], ["Cu", "1a", 0, 0, 0], ["C", "2i", 0.0083, 0.761, 0.6122], ["C", "2i", 0.1499, 0.9694, 0.6822], ["C", "2i", 0.2542, 0.4232, 0.3215], ["C", "2i", 0.2746, 0.1441, 0.3631], ["O", "2i", 0.1139, 0.7109, 0.997], ["O", "2i", 0.2467, 0.4481, 0.8641], ["O", "2i", 0.3856, 0.764, 0.8816], ["O", "2i", 0.4071, 0.7456, 0.1684], ["Cl", "2i", 0.2886, 0.6668, 0.9795]], "relaxed_in": "r²SCAN+rVV10", "starting_structure": "a measured one from the Crystallography Open Database"}, "ground_state": {"method": "r²SCAN+rVV10", "program": "dft", "energy_above_hull_meV_per_atom": 528, "magnetic_order": "ferromagnetic", "kind_of_order_is_decided_in_this_method": false}, "notes_on_the_results": {"notes": ["By Löwdin's projections, Cu's d orbitals hold 9.39 electrons, and dxy + dx²−y² − (dxz + dyz)/2 − dz² is +0.22, with z along the axis of Vzz. These counts move charge from anions to cations, so they compare only between sites with like neighbours, and to about 0.03 electron. A positive imbalance makes Vzz more positive, but uneven p orbitals, which aren't counted, often outweigh it.", "Where the asymmetry is near 1, Vzz's sign and axis say little.", "The remaining notes are on the crystal's structure and ground state.", "Its volume ends 9% smaller than in the measured structure from which it began. The calculation leaves out thermal and zero-point expansion.", "The magnetic order is undecided, since the lowest states are too close to rank with confidence. The spins lie 7.6 Å or more apart and hardly couple, so they would be paramagnetic at all but the lowest temperatures."]}, "run_times": {"this_property": ["r²SCAN+rVV10 single point with electric field gradients (47 atoms, 100 k-points, spin-polarised): 69 s on 16 vCPUs (AMD EPYC).", "r²SCAN+rVV10 single point (47 atoms, 100 k-points, spin-polarised): 84 s on 16 vCPUs (AMD EPYC).", "Together these used 41 vCPU-minutes."]}}